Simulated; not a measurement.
{"formula": "Fe2RuIr9", "space_group": "P4/mmm", "property": "Mössbauer parameters", "of": {"nucleus": "99Ru"}, "method": {"name": "r²SCAN", "program": "dft", "known_error": "In our tests its isomer shifts missed 11 measured ones by 0.06 mm/s on average, of a range of 1.9."}, "notes": ["The parameters are for atoms at rest. Velocities are for the γ ray of 89.4 keV. The coupling is eQVzz, for the excited level's tabulated quadrupole moment Q of +231 mb (Stone, IAEA, INDC(NDS)-0833, 2021).", "The hyperfine field rests on the calculated magnetic order, leaves out its orbital and dipolar parts, which can be as large, and isn't given as a value. In our tests on two oxides, with parallel spins, it was 0.9 and 2.9 times the measured one.", "The isomer shift is against Ru metal, from the density at the nucleus by a straight line that is fitted to the measured shifts of 11 sites. Four of those are complex ions, which we calculated in salts of our own choice. We haven't compared this nucleus's calculated couplings with measured ones.", "Spin–orbit coupling is left out, which can move the gradients at and beside Ir. In our tests it moved some heavy elements' by next to nothing, and Bi's in Bi₂Se₃ by over half.", "The gradients are those of the magnetic state, whose order, uneven filling of the orbitals or slight distortion can give a site a gradient or an asymmetry that the structure's symmetry forbids.", "The remaining notes are on the crystal's structure and ground state.", "r²SCAN puts the magnetic metals Cr, Fe and Co too low in energy beside many of their compounds, so one that has been made can seem unstable, most of all where that element is among its competing phases.", "r²SCAN can give a metal moments that are too large, or that the real one lacks, and can choose the wrong order."], "caution": "Some of these results are doubtful; see the notes after them.", "values": {"sites": {"Ru": {"isomer_shift_mm_per_s": -0.17, "quadrupole_coupling_mm_per_s": -0.06, "Vzz_1e21_V_per_m2": -0.74, "asymmetry": 0.52, "Vzz_axis": "along c", "contact_hyperfine_field_T": null}}}, "structure": {"cell": {"a": 3.81, "c": 11.477}, "sites": [["Fe", "2g", 0, 0, 0.3374], ["Ru", "1a", 0, 0, 0], ["Ir", "1c", 0.5, 0.5, 0], ["Ir", "2e", 0, 0.5, 0.5], ["Ir", "2h", 0.5, 0.5, 0.3331], ["Ir", "4i", 0, 0.5, 0.1655]], "relaxed_in": "r²SCAN", "starting_structure": "a calculated one from the Alexandria database"}, "ground_state": {"method": "r²SCAN", "program": "dft", "energy_above_hull_meV_per_atom": 7, "magnetic_order": "antiferromagnetic"}, "notes_on_the_results": {"notes": ["At Ru, a coarser mesh of k-points changes the quadrupole coupling by 0.01 mm/s.", "At Ru the calculation gives a contact hyperfine field of zero.", "By Löwdin's projections, Ru's d orbitals hold 7.20 electrons, and dxy + dx²−y² − (dxz + dyz)/2 − dz² is +0.01, with z along the axis of Vzz. These counts move charge from anions to cations, so they compare only between sites with like neighbours, and to about 0.03 electron. A positive imbalance makes Vzz more positive, but uneven p orbitals, which aren't counted, often outweigh it."]}, "run_times": {"this_property": ["r²SCAN single point with electric field gradients, 2 runs (24 atoms, spin-polarised): 47 s (270 k-points) and 87 s (528 k-points) on 16 vCPUs (AMD EPYC).", "r²SCAN single point (24 atoms, 270 k-points, spin-polarised): 76 s on 16 vCPUs (AMD EPYC).", "Together these used 56 vCPU-minutes."]}}